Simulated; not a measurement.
{"formula": "LiNiPO4", "space_group": "Pnma", "property": "the electronic and static permittivities, Born charges and optical vibrations at Γ", "method": {"name": "the dielectric response, starting from the crystal as relaxed in RPBE", "program": "our DFT code", "run_in": "RPBE", "as_run": ["Our DFT code calculated the response to a field and the vibrations at Γ by perturbation theory in RPBE, for the relaxed crystal, in its magnetic order."], "by_quantity": ["birefringence: RPBE, of the electrons alone, at long wavelengths; in size", "refractive index: RPBE, of the electrons alone, at long wavelengths"], "in_general": "Perturbation theory gives the electronic permittivity and, except in most magnets, the Born charges. Where it can't take the ground state's functional, another stands in. Harmonic vibrations give the ions' part. Against measurements, r²SCAN's electronic permittivity was typically 5% off (HSE06's 2%), at worst 31% high or 66% low, and the top frequency 3%. Across 120 crystals, r²SCAN's static permittivity was typically 4% off below 20, and 21% above. Our DFT code gives the electrons' response and force constants. A repeat uses VASP. Our own scripts take slopes where runs give only forces or Berry phases, impose symmetry and sum rules, find the modes, and apply Gonze and Lee's formulas."}, "notes": ["Our DFT code calculated the response to a field and the vibrations at Γ by perturbation theory in RPBE, for the relaxed crystal, in its magnetic order."], "structure": {"cell": {"a": 10.255, "b": 6.02, "c": 4.78}, "sites": [["Li", "4a", 0, 0, 0], ["Ni", "4c", 0.2245, 0.25, 0.4876], ["P", "4c", 0.4048, 0.25, 0.9192], ["O", "4c", 0.0469, 0.25, 0.7002], ["O", "4c", 0.4004, 0.25, 0.242], ["O", "8d", 0.1665, 0.5442, 0.2785]], "relaxed_in": "RPBE", "starting_structure": "a measured one from the Crystallography Open Database"}, "values": {"electronic_permittivity": 3.95, "static_permittivity": 9.8, "refractive_index": 1.988, "birefringence": 0.039, "lowest_optical_vibration_at_Γ_in_cm⁻¹": 98, "highest_vibration_at_Γ_without_the_longitudinal_shift_in_cm⁻¹": 1055, "highest_vibration_at_Γ_with_the_longitudinal_shift_in_cm⁻¹": 1090}, "notes_on_the_results": {"notes": ["Electronic permittivity ε∞, with the ions held: 4.02 along a, 3.98 along b and 3.86 along c, with a mean of 3.95. Well below the gap and above the vibrations, the mean gives a refractive index of 1.988, and the birefringence is 0.039.", "Born charges in e, as means over directions: Li +1.15 (principal values +0.84, +1.21 and +1.41), Ni +2.24 (principal values +2.00, +2.35 and +2.38), P +3.43 (principal values +3.09, +3.43 and +3.75), O1 −1.73 (principal values −2.75, −1.31 and −1.14), O2 −1.67 (principal values −2.61, −1.33 and −1.08), O3 −1.71 (principal values −2.33, −1.72 and −1.07).", "Static permittivity, with the ions free and the cell held: 10.4 along a, 10.0 along b and 9.03 along c, with a mean of 9.80. Of the 5.85 that the ions add to the mean, 1.33 comes from the vibration at 221 cm⁻¹ (kinetic energy 48% Li, 24% O and 18% Ni), 0.88 from that at 179 cm⁻¹ (63% Li, 17% O and 15% Ni) and 0.58 from that at 323 cm⁻¹ (53% Li and 40% O). The lowest vibration that adds 0.1 or more is at 138 cm⁻¹ (49% O, 25% P and 18% Li), and adds 0.11. The polar vibrations' mean frequency, weighted by what each adds and taken over inverse squares, is 244 cm⁻¹.", "Optical vibrations at Γ, without the longitudinal shift, run from 98 to 1055 cm⁻¹, and number 81. The lowest one's kinetic energy is 54% Ni, 34% O and 11% P, and the highest one's 55% O and 43% P. With the field that a long polar wave brings, the highest frequency in any direction is 1090 cm⁻¹."]}, "run_times": {"this_calculation": ["Our DFT code, RPBE DFPT Γ-point phonons, permittivity and Born charges with their ground state (28 atoms, 48 k-points, 192-point k-mesh for the field's response in a reduced basis, spin-polarised): 19 min on 16 vCPUs (AMD EPYC)."]}}